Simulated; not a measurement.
{"formula": "Ni3Pd3Se8", "space_group": "R-3m", "property": "plasma frequency and Fermi velocity", "method": {"name": "r²SCAN", "program": "The DFT code and BoltzTraP2 26.3.1", "known_error": "In our tests on 28 metals, its plasma frequencies missed the measured ones by 13% in the median and were mostly too high, most of all in the magnets Fe and FeSn, at 1.7 and 2.6 times the measured."}, "notes": ["BoltzTraP2 interpolated the bands from 85 irreducible k-points. The sums over the Fermi surface are at 300 K, without spin–orbit coupling. The plasma frequency is Drude's, unscreened. All electrons are taken to have one mean free path λ, which isn't calculated. Correlations that make electrons heavier are left out.", "These are the figures of the magnetic order that is given, and can change much with that order.", "The remaining notes are on the crystal's structure and ground state.", "Without a U, r²SCAN can turn an insulating sulfide or selenide with moments into a metal, as r²SCAN did GaV₄S₈ in our tests, though most such metals had no gap in HSE06 either.", "r²SCAN can give a metal moments that are too large, or that the real one lacks, and can choose the wrong order."], "caution": "The crystal's structure or ground state is in some doubt; see the notes after the results.", "values": {"plasma_frequency_eV": 2.82, "rms_fermi_velocity_1e5_m_per_s": 3.34, "resistivity_times_mean_free_path_1e-16_ohm_m2": 22.5, "lowest_plasma_frequency_eV": 2.81, "highest_plasma_frequency_eV": 2.83, "resistivity_times_mean_free_path_along_best_axis_1e-16_ohm_m2": 21.7, "resistivity_times_mean_free_path_along_worst_axis_1e-16_ohm_m2": 22.8, "spin_polarisation_of_current_percent": 26}, "structure": {"cell": {"a": 7.255, "c": 17.665}, "sites": [["Ni", "3a", 0, 0, 0], ["Ni", "6c", 0, 0, 0.376], ["Pd", "9d", 0.5, 0, 0.5], ["Se", "6c", 0, 0, 0.2462], ["Se", "18h", 0.1578, 0.8422, 0.0818]], "relaxed_in": "r²SCAN", "starting_structure": "a calculated one from the Alexandria database"}, "ground_state": {"method": "r²SCAN", "program": "dft", "energy_above_hull_meV_per_atom": 32, "magnetic_order": "ferrimagnetic", "kind_of_order_is_decided_in_this_method": false}, "notes_on_the_results": {"notes": ["The plasma frequency is 2.83 eV in the ab plane and 2.81 along c, with a root mean square of 2.82.", "The resistivity times λ is 22.8 × 10⁻¹⁶ Ω m² in the ab plane and 21.7 along c, with a harmonic mean of 22.5.", "The mean plasma frequency is 2.24 eV for the majority spin and 1.72 eV for the minority spin, which add in squares. In these sums the two spins have 0.32 and 0.20 states per eV and atom, with root-mean-square velocities of 3.39 and 3.26 × 10⁵ m/s. With one relaxation time, the current's spin polarisation is 26%, in favour of the majority spin.", "The remaining notes are on the crystal's structure and ground state.", "The magnetic order is undecided, since the lowest states are too close to rank with confidence."]}, "run_times": {"this_property": ["r²SCAN single point with band energies, 3 runs (14 atoms, 400 k-points, spin-polarised): from 34 s (bands at 44 k-points) to 1.8 min (bands at 320 k-points) on 16 vCPUs, summing to 3.1 min.", "BoltzTraP2, band interpolation and Boltzmann transport, 2 runs (14 atoms, 15 bands): 4 s (44 irreducible k-points) and 4 s (85 irreducible k-points) on 4 vCPUs (AMD EPYC).", "Together these used 50 vCPU-minutes."]}}